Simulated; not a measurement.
{"title": "A matched pair for the selective deposition of W: WOCl₄, with aniline as the inhibitor, on W(110) and on Si₃N₄", "precursor": "WOCl₄ [tetrachlorooxotungsten]", "inhibitor": "aniline", "co-reactant": "H₂ [hydrogen]", "series": ["Selective deposition: each precursor, after aniline, on two surfaces. The first is bare W(110), and the second is amorphous Si₃N₄ with 4.3 NH₂ and 4.3 NH per nm²"], "method": "Plane-wave PAW DFT, on periodic slabs. Learned potentials quenched any glass and proposed the poses and paths, and r²SCAN+rVV10 refined the lowest, so it gives the structures, bond lengths and charges. The other functionals' energies are single points on those structures, with hybrids only where the slab has a gap. A lower pose or path may exist, and only a few sorts of first reaction were searched. On a layer those were up to three sorts at what is left of the surface, and one attack on the inhibitor.", "known_errors": "Such calculations failed our test of whether they predict a measured selectivity. A kinetic rule, which we fixed beforehand, turned their energies into a call of growth on one surface, on the other, or with no selectivity. It was right for 22 of 50 published cases (44%), where always saying “no selectivity” is right for 25. Of the 25 selective cases it got 6 and had 3 backwards, and it called 9 of the other 25 selective. Where all the functionals agreed it was right for 19 of 38. On 24 further cases it got 11, as does that same guess. This tests the slabs, the energies and that rule together, and says nothing of any one energy's accuracy. The simpler comparisons of rates that are given here weren't tested themselves, and neither they nor the methods' agreement should be read as a forecast of whether or where a film grows. Each surface is one small, ideal patch, which is taken to stay as it is. A rate is that of the most reactive site that was found, however scarce, so a face with few such sites can seem as reactive as one with many. Steps, grain boundaries, dirt, later reactions, the precursor's decomposition in the gas and the growth of nuclei are left out, so a ratio of first steps' rates isn't a film's selectivity. This method's transition states missed our check against measurements: r²SCAN+rVV10 put 18 of 19, mostly of small molecules on silicon and metals, lower against the gas than experiments do, and was off by 0.38 eV on average (76% of their mean size, or 3.7 decades in a rate at 250 °C), and rev-vdW-DF2 by 0.30 eV (59%). A second check judged r²SCAN+rVV10's mean errors by pass marks that we fixed beforehand. Its measurements are mostly of small molecules, and its desorptions mostly of weakly bound ones, near 200 K. The 55 free-energy barriers to desorption from metals were 22% off, mostly too high, which passes, but is no better than guessing one value for all (rev-vdW-DF2 was 30% off, mostly too low, and misses). Without Au and Ag r²SCAN+rVV10's error is 32%, which would miss. The 31 on bare oxides and graphite were 18% off, which passes (rev-vdW-DF2 was 29% off, and misses). The 20 prefactors of desorption were 1.5 decades off, mostly too high, which only just passes, but is no better than guessing one value for all. The 16 free-energy barriers to a first reaction on metals were 26% off, mostly too low, which misses (rev-vdW-DF2 was 26% off, mostly too low, and misses). The 14 free-energy barriers to a layer's decomposition on metals were 51% off, mostly too high, which misses, and is no better than guessing one value for all (rev-vdW-DF2 was 50% off, and misses). The worst was four times too high, in a perfect layer that left its fragments no free site, and 3 more layers gave no value. The 10 chances that a precursor reacts at a collision were 4.2 decades off, too high in 8, which misses, and is no better than guessing one value for all (rev-vdW-DF2 was 4.0 decades off, too high in 8, and misses). About half of those references are our estimates from the dose that saturates a face, whereas the calculation is for its best site. The 12 chances that H₂ or CH₄ reacts at a collision with a metal were 1.6 decades off, too high in 12, which passes (rev-vdW-DF2 was 1.0 decades off, too high in 10, and passes). The 43 full layers' densities were 27% off, which misses. On metals the outcome was right for 42 of 43 molecules that react on heating, and 18 of 27 that leave whole, which misses. Another 5 of its slowest cases hadn't ended. No rate was checked for a precursor of Mo, Ru or Hf, on a native oxide, or for any precursor on a layer. The Si₃N₄ slab isn't in its lowest form. The values here count from the slab as it was prepared, unless they say otherwise.", "definitions": "Energies are electronic ones, in eV, with no zero-point term. A binding energy, a top and a reaction energy count from the surface and the molecule apart, and are negative where they lie lower. A reaction's top is its highest saddle, or what stands in for one, and its products may lie higher still. Its barrier is that top above the whole molecule's bound state, as it's given. No barrier was searched between that state and the gas or a path's start, so the desorption barrier is taken as the binding's size. A reaction's values are those of the site where its path was followed, and its product may lie lower at another. A table of the fastest reaction's rates takes each method's own fastest at each temperature. Where an earlier saddle is given, though, it does lie between the gas and the bound state, and the top is the highest after it. But on a layer each reaction's way in from the gas was followed too, and gives the top where it's the harder step. A layer's loss counts from the intact layer, with any co-reactant apart. It's that of one of the better-held molecules, so a weaker one may go sooner, and the last ones later. A method that has no value for it is given r²SCAN+rVV10's in the fates. Those and the uptakes are a freshly dosed layer's, before any co-reactant. A star marks what is bound to the surface, and ·H a molecule or ligand that has taken up a hydrogen.", "rates": {"about": "Rates are by transition-state theory, from each named method's energies on r²SCAN+rVV10's structures, with a value for each temperature. The spread is the range of the methods' logarithms. rev-vdW-DF2 and optB88-vdW are close kin, so their agreement shows little. Gases are ideal, with their translation, rigid rotation, symmetry number and spin. Calculated vibrations are r²SCAN+rVV10's harmonic ones, of the whole molecule and of the surface's light atoms that it engages. A small imaginary one counts as real, and any under 50 cm⁻¹ is raised to that. Vibrations from the clean face are r²SCAN+rVV10's harmonic ones for the same sort of state without the inhibitor, so they leave out any entropy that crowding takes. Estimated vibrations come from a rule of ours, which turns a gas's rigid motions into soft vibrations and is fitted to calculated ones, so their prefactors are only typical ones. On 919 calculated states, most of them outside that fit, it misses the free energy's thermal part by 12% on average (about 13-fold in a rate at 280 °C), and by far more with bulky ligands, so it's shifted to match a like calculated state where there is one. Every site is taken to cover 0.2 nm², to match the calculated one, to ignore its neighbours and to trap each molecule that strikes it while it's empty. Desorption follows from that by detailed balance. Where an earlier saddle lies between the gas and the bound molecule, desorption has to cross that too. “At once” marks a constant over kT/h, about 10¹³ s⁻¹, where this theory fails and no spread is given. A reaction's rate is how fast an unreacted site is converted for good, if that were its only reaction. A product can fall back until its by-product leaves, or until a further step uses it up, which is assumed to take a second. Only the time that a site spends unreacted is counted, so a rate can exceed that step's. A reaction with no barrier, whose product lies below the bound molecule, is taken straight from the gas, with no wait as that molecule, so its rate is an upper limit. A layer's group that leaves as a molecule counts as lost only once it's in the gas. An H atom that splits off an arriving molecule on a metal is assumed not to return. The rate includes the wait for a molecule, so it can't exceed the collisions, and methods that all reach that limit may still differ on the barrier. Tunnelling, other conformers and a weakly bound molecule's free gliding are left out, so the spread isn't the whole error. These are single steps on an ideal face, and not rates of growth.", "celsius": [250, 400, 550], "pressures_Pa": {"precursor": 10, "inhibitor": 100, "co-reactant": 100}}, "surfaces": {"W(110)": {"is": "bare W(110)", "work_function_eV": {"r²SCAN+rVV10": 4.99}}, "Si₃N₄": {"is": "amorphous Si₃N₄ with 4.3 NH₂ and 4.3 NH per nm²", "note": "This is one patch of 1.2 nm² of one glass, whose sites differ from each other and from other patches'. Its top has tetrahedra that share an edge, which may be unusually reactive.", "slab's_band_edges_from_the_vacuum_eV": {"r²SCAN+rVV10": {"highest_filled": -4.53, "lowest_empty": -0.76}, "HSE06-D3(BJ)": {"highest_filled": -5.15, "lowest_empty": -0.75}}}}, "precursor_on_the_clean_surfaces": {"W(110)": {"cell": "1.13 nm², 64 atoms before the gas, 3×3 k-points and 540 eV", "doubts": ["Some of these results are doubtful; see the notes after them."], "whole_molecule": {"held_by": "4 bonds between its W and the face's W, 3 bonds between its O and the face's W and 3 bonds between its Cl and the face's W", "shortest_distances_Å": {"its W to the face's W": 2.63, "its O to the face's W": 2.06, "its Cl to the face's W": 2.44}, "its_most_stretched_bond": "W–O, by 25%", "bader_charge_of_the_bound_molecule_e": -1.97, "binding_energy_eV": {"r²SCAN+rVV10": -5.27, "rev-vdW-DF2": -4.69, "optB88-vdW": -4.59, "spread": "0.68 eV (13%)"}, "vibrations": "calculated", "desorption": {"log10_prefactor_per_second_at_400_C": 17.9, "log10_rate_constant_per_second": {"r²SCAN+rVV10": [-31.8, -20.7, -13.7], "rev-vdW-DF2": [-26.1, -16.3, -10.1], "optB88-vdW": [-25.1, -15.5, -9.5], "spread": [6.7, 5.2, 4.2]}}}, "fastest_reaction_by_r²SCAN+rVV10_at_400_C": {"equation": "WOCl₄ → WOCl* + Cl* + Cl* + Cl*, in which further bonds part too", "doubts": ["Some of these results are doubtful; see the notes after them."], "sort": "scission of its W–Cl bond", "bader_charge_of_the_gas's_atoms_at_its_end_e": -2.78, "reaction_energy_eV": {"r²SCAN+rVV10": -7.42, "rev-vdW-DF2": -6.68, "optB88-vdW": -6.51, "spread": "0.91 eV (12%)"}, "vibrations": "calculated", "notes_on_the_results": {"doubts": ["No barrier was found on the path to its product, so its rate is an upper limit.", "Bonds other than its own changed too, and the energies include that.", "Its reaction energy is that of a lower form of the product, to which no way was calculated."]}}, "other_reactions": [{"equation": "WOCl₄ → WCl₄* + O*", "r²SCAN+rVV10": {"reaction_energy_eV": -6.4}, "notes_on_the_results": {"doubts": ["No path was found."]}}], "notes_on_the_results": {"doubts": ["The bound molecule has a bond far longer than in the gas (W–O, by 25%), so it's only loosely called whole."]}}, "Si₃N₄": {"cell": "1.16 nm², 105 atoms before the gas, 1×1 k-points and 540 eV", "doubts": ["Some of these results are doubtful; see the notes after them."], "whole_molecule": {"held_by": "1 bond between its W and the face's N and 6 hydrogen bonds between its Cl and the face's H", "shortest_distances_Å": {"its W to the face's N": 1.96, "its Cl to the face's H": 2.08}, "its_most_stretched_bond": "W–Cl, by 17%", "bader_charge_of_the_bound_molecule_e": -0.49, "binding_energy_eV": {"r²SCAN+rVV10": -1.95, "rev-vdW-DF2": -1.79, "optB88-vdW": -1.97, "HSE06-D3(BJ)": -2.28, "ωB97M-V": -2.03, "spread": "0.49 eV (25%)"}, "vibrations": "calculated", "desorption": {"log10_prefactor_per_second_at_400_C": 13.7, "log10_rate_constant_per_second": {"r²SCAN+rVV10": [-1.2, 2.1, 4.2], "rev-vdW-DF2": [0.0, 3.0, 5.0], "optB88-vdW": [0.0, 3.2, 5.2], "HSE06-D3(BJ)": [-4.2, -0.2, 2.3], "spread": [4.2, 3.4, 2.9]}}}, "fastest_reaction_by_r²SCAN+rVV10_at_400_C": {"equation": "N–H* + WOCl₄ → N–WOCl₃* + HCl", "doubts": ["Some of these results are doubtful; see the notes after them."], "sort": "exchange of its Cl with the face's N–H", "lengths_at_its_top_Å": {"N–H, parting": 3.65, "W–Cl, parting": 5.04, "W–N, forming": 1.88}, "reaction_energy_with_the_by_product_in_the_gas_eV": {"r²SCAN+rVV10": -0.37, "rev-vdW-DF2": -0.31, "optB88-vdW": -0.47, "HSE06-D3(BJ)": -0.71, "spread": "0.40 eV (108%)"}, "the_same_with_the_product_settled_to_a_lower_form_which_the_rates_do_not_use_eV": {"r²SCAN+rVV10": -0.52, "rev-vdW-DF2": -0.47, "optB88-vdW": -0.61, "HSE06-D3(BJ)": -0.88, "spread": "0.41 eV (79%)"}, "desorption_barrier_of_the_by_product_eV": {"r²SCAN+rVV10": 0.31, "rev-vdW-DF2": 0.28, "optB88-vdW": 0.32, "HSE06-D3(BJ)": 0.32, "spread": "0.04 eV (13%)"}, "vibrations": "calculated", "log10_prefactor_per_second_at_400_C": 15.8, "notes_on_the_results": {"doubts": ["Its saddle is very loose, or another motion's."]}}, "other_reactions": [{"equation": "N–H* + WOCl₄ → N–WCl₄(OH)*", "doubts": ["Some of these results are doubtful; see the notes after them."], "r²SCAN+rVV10": {"earlier_saddle_on_the_way_to_the_bound_molecule_eV": -0.44, "reaction_energy_eV": -1.55}, "notes_on_the_results": {"doubts": ["At 400 °C its product mostly falls back.", "Its path starts from a form in which a proton has moved. The one way there that DFT traced has a saddle above the rest of its path, at about -0.41 eV in r²SCAN+rVV10. The bound molecule lies behind that too, so it counts in the rate from the gas, but not in the barrier from there. Another way might be lower.", "Its reaction energy is that of a lower form of the product, to which no way was calculated."]}}], "notes_on_the_results": {"doubts": ["One of the face's protons moved to, or well towards, another atom under the bound molecule. The binding includes that, and no barrier to it was searched for."]}}}, "inhibitor_on_the_clean_surfaces": {"W(110)": {"cell": "1.13 nm², 64 atoms before the gas, 3×3 k-points and 510 eV", "whole_molecule": {"held_by": "10 bonds between its C and the face's W and 1 bond between its N and the face's W", "shortest_distances_Å": {"its C to the face's W": 2.19, "its N to the face's W": 2.28}, "its_most_stretched_bond": "C–C, by 6%", "bader_charge_of_the_bound_molecule_e": -1.12, "binding_energy_eV": {"r²SCAN+rVV10": -3.68, "rev-vdW-DF2": -3.2, "optB88-vdW": -2.91, "spread": "0.77 eV (21%)"}, "vibrations": "calculated", "desorption": {"log10_prefactor_per_second_at_400_C": 19.1, "log10_rate_constant_per_second": {"r²SCAN+rVV10": [-16.1, -8.2, -3.3], "rev-vdW-DF2": [-11.5, -4.6, -0.3], "optB88-vdW": [-8.7, -2.4, 1.5], "spread": [7.4, 5.8, 4.8]}}}, "fastest_reaction_by_r²SCAN+rVV10_at_400_C": {"equation": "aniline → NHPh* + H*, by N–H scission", "doubts": ["Some of these results are doubtful; see the notes after them."], "sort": "scission of its N–H bond", "lengths_at_its_top_Å": {"N–H, parting": 1.38}, "bader_charge_of_the_gas's_atoms_at_its_end_e": -1.82, "vibrations": "calculated", "log10_prefactor_per_second_at_400_C": 13.6, "notes_on_the_results": {"doubts": ["By r²SCAN+rVV10 at 400 °C its H could return within a second, so its rate holds only if that H is carried off.", "Its reaction energy is that of a lower form of the product, to which no way was calculated."]}}, "other_reactions": [{"equation": "aniline → C₆H₆N* + H*, by C–H scission"}]}, "Si₃N₄": {"cell": "1.16 nm², 105 atoms before the gas, 1×1 k-points and 510 eV", "whole_molecule": {"held_by": "1 hydrogen bond between its H and the face's N", "shortest_distances_Å": {"its H to the face's N": 2.11}, "bader_charge_of_the_bound_molecule_e": -0.02, "binding_energy_eV": {"r²SCAN+rVV10": -0.89, "rev-vdW-DF2": -0.82, "optB88-vdW": -0.97, "HSE06-D3(BJ)": -0.98, "ωB97M-V": -0.91, "spread": "0.16 eV (18%)"}, "vibrations": "calculated", "desorption": {"log10_prefactor_per_second_at_400_C": 16.9, "log10_rate_constant_per_second": {"r²SCAN+rVV10": [9.6, 11.3, 12.3], "rev-vdW-DF2": [10.3, 11.8, 12.7], "optB88-vdW": [8.8, 10.6, 11.7], "HSE06-D3(BJ)": [8.8, 10.6, 11.7], "ωB97M-V": [9.4, 11.1, 12.2], "spread": [1.5, 1.2, 1.0]}}}, "fastest_reaction_by_r²SCAN+rVV10_at_400_C": {"equation": "NH₂* + aniline → NHPh* + NH₃", "sort": "condensation of its N–H with the face's N–H group", "lengths_at_its_top_Å": {"N–H, parting": 1.7, "H–N, forming": 1.06, "Si–N, forming": 2.51}, "reaction_energy_with_the_by_product_in_the_gas_eV": {"r²SCAN+rVV10": -0.27, "rev-vdW-DF2": -0.25, "optB88-vdW": -0.33, "HSE06-D3(BJ)": -0.35, "ωB97M-V": -0.32, "spread": "0.10 eV (37%)"}, "desorption_barrier_of_the_by_product_eV": {"r²SCAN+rVV10": 0.51, "rev-vdW-DF2": 0.48, "optB88-vdW": 0.54, "HSE06-D3(BJ)": 0.51, "ωB97M-V": 0.5, "spread": "0.06 eV (12%)"}, "vibrations": "calculated and estimated", "log10_prefactor_per_second_at_400_C": 11.5}, "other_reactions": [{"equation": "aniline → NHPh* + H*, by N–H scission, opening one of the face's Si–N bonds", "notes_on_the_results": {"doubts": ["At 400 °C its product mostly falls back."]}}]}}, "inhibitor_layers": {"W(110)": {"form": "a layer of C₆H₆N from aniline, held by N–W and C–W bonds (aniline → C₆H₆N* + ½ H₂)", "molecules_in_the_cell": 4, "molecules_per_nm2": 2.7, "height_Å": 3.5, "bonds_to_the_face": {"N–W": {"for_each_molecule": 2.0, "mean_Å": 2.21}, "C–W": {"for_each_molecule": 6.0, "mean_Å": 2.4}}, "share_of_the_face_hidden_from_above": 0.9, "widest_opening_from_above_Å": 1.9, "widest_opening_with_one_missing_Å": 4.2, "energy_of_adding_the_first_eV": {"r²SCAN+rVV10": -3.16, "rev-vdW-DF2": -2.84, "optB88-vdW": -2.62, "spread": "0.54 eV (17%)"}, "loss_by_H₂": {"equation": "C₆H₆N* + H₂ → aniline + H*", "doubts": ["Some of these results are doubtful; see the notes after them."], "note": "In r²SCAN+rVV10 its top is crossed far faster than this, and the rate is set by the escape of what leaves.", "reaction_energy_with_the_by_product_in_the_gas_eV": {"rev-vdW-DF2": 1.9, "optB88-vdW": 1.74}, "vibrations": "calculated", "notes_on_the_results": {"doubts": ["Its path passes through a minimum at -1.43 eV in r²SCAN+rVV10, and its rate includes the wait there, with another state's vibrations standing in for that minimum's.", "The layer is crowded, in that its weakest molecule gains 1.6 eV less than a lone one in r²SCAN+rVV10. Any one molecule's loss can relieve that, so a fast loss may only thin the layer."]}}}, "Si₃N₄": {"no_layer": "No layer was built, since by r²SCAN+rVV10 the whole molecule leaves within a second even at 100 °C, and no reaction that was found would leave a lasting product within an hour at 1 kPa and up to 400 °C."}}, "precursor_on_a_full_layer": {"W(110)": {"cell": "1.48 nm², with 136 atoms in the slab and its layer, 2×2 k-points and a cutoff of 540 eV", "doubts": ["Some of these results are doubtful; see the notes after them."], "not_searched": ["The clean face's reaction WOCl₄ → WCl₄* + O* wasn't searched here."], "whole_molecule": {"held_by": "the charge that it has traded with the surface, with no bond or hydrogen bond, going by distances", "shortest_distances_Å": {"its Cl to an inhibitor's H": 2.44}, "height_of_its_W_above_the_undisturbed_layer's_highest_heavy_atom_Å": 0.8, "bader_charge_of_the_bound_molecule_e": -0.86, "binding_energy_eV": {"r²SCAN+rVV10": -2.01, "rev-vdW-DF2": -1.64, "optB88-vdW": -1.89, "spread": "0.37 eV (18%)"}, "vibrations": "estimated", "desorption": {"log10_prefactor_per_second_at_400_C": 16.7, "log10_rate_constant_per_second": {"r²SCAN+rVV10": [-1.3, 2.8, 5.3], "rev-vdW-DF2": [2.3, 5.5, 7.5], "optB88-vdW": [-0.1, 3.7, 6.0], "spread": [3.6, 2.7, 2.2]}}}, "note_on_the_rates": "They take the molecule to wait as the bound ion, whose coverage isn't known. An empty site's rate, which is an upper limit, has a log10 of 2.3 at 400 °C in r²SCAN+rVV10.", "other_reactions": [{"equation": "[C₆H₆N]* + WOCl₄ → Cl* + [C₆H₆N]WOCl₃*, where the inhibitor's group is in square brackets", "doubts": ["Some of these results are doubtful; see the notes after them."], "r²SCAN+rVV10": {"reaction_energy_eV": -1.67}, "notes_on_the_results": {"doubts": ["No barrier was found.", "At 400 °C its product mostly falls back.", "That nothing hinders its way from the gas is the learned potential's finding alone."]}}], "notes_on_the_results": {"doubts": ["The bound precursor is partly or wholly an ion, with no bond to the face or the layer. Such ions repel, so this binding holds only for about one to a cell, and doesn't show that they would fill the sites. No hybrid checked that transfer of charge, which semilocal functionals tend to overstate."]}}}, "precursor_on_a_layer_with_one_molecule_missing": {"W(110)": {"cell": "1.48 nm², with 123 atoms in the slab and its layer, 2×2 k-points and a cutoff of 540 eV", "not_searched": ["No further reaction was searched, since in the learned potential the precursor reacts freely with the face itself."], "whole_molecule": {"held_by": "bonding of its W to the face's W, bonding of its O to the face's W, bonding of its Cl to the face's W and hydrogen bonding of its Cl to an inhibitor's H", "shortest_distances_Å": {"its O to the face's W": 2.03, "its W to the face's W": 2.57}, "height_of_its_W_above_the_undisturbed_layer's_highest_heavy_atom_Å": -0.1, "bader_charge_of_the_bound_molecule_e": -2.27, "binding_energy_eV": {"r²SCAN+rVV10": -5.06, "rev-vdW-DF2": -4.47, "optB88-vdW": -4.48, "spread": "0.59 eV (12%)"}, "vibrations": "estimated", "desorption": {"log10_prefactor_per_second_at_400_C": 17.7, "log10_rate_constant_per_second": {"r²SCAN+rVV10": [-29.8, -19.2, -12.5], "rev-vdW-DF2": [-24.1, -14.8, -8.9], "optB88-vdW": [-24.2, -14.9, -8.9], "spread": [5.7, 4.4, 3.6]}}}, "fastest_reaction_by_r²SCAN+rVV10_at_400_C": {"equation": "WOCl₄ → its products* (W–Cl parted)", "doubts": ["Some of these results are doubtful; see the notes after them."], "sort": "the reaction of a pose as DFT relaxed it", "reaction_energy_eV": {"r²SCAN+rVV10": -5.17, "rev-vdW-DF2": -4.61, "optB88-vdW": -4.56, "spread": "0.61 eV (12%)"}, "vibrations": "estimated", "notes_on_the_results": {"doubts": ["No barrier was found on the path to its product, so its rate is an upper limit.", "That nothing hinders its way from the gas is the learned potential's finding alone."]}}, "other_reactions": [{"equation": "WOCl₄ → WOCl₃* + Cl*", "doubts": ["Some of these results are doubtful; see the notes after them."], "r²SCAN+rVV10": {"reaction_energy_eV": -5.17}, "notes_on_the_results": {"doubts": ["At 400 °C its product mostly falls back.", "Its saddle wasn't followed down to the reactants and the products."]}}]}}, "comparison": {"about": "These are calculated steps on ideal slabs, and no forecast of whether or where a film grows, even where the methods agree. A rule that we built on such steps called 22 of 50 published cases of selective deposition rightly (44%), where always saying “no selectivity” gets 25. What follows comes from the same states as the rates above. The precursor's uptake is how often an empty site gains it for at least a second. Where the bound molecule stays that long, every collision is assumed to count, less any that a calculated saddle before that state turns back. Otherwise it's the collisions times the chance of its likeliest reaction that leaves its central atom there. It has a range where a product can fall back or carry that atom off, or where the whole molecule, if it ignored its neighbours, would fill most sites but leaves within a second, as the further step that uses that state up takes a second or no time. Where r²SCAN+rVV10 has a by-product leave within that second, its calculated exit is the further step, and gives no range. By our own criterion the inhibitor stays where a lone molecule takes the layer's form within 100 s at 100 Pa, and then can't return to the gas within a second. A form that loses an H to a metal, or an acidic one to a bare metallic nitride's N or a metal's adsorbed O (whose hop to the metal is assumed), stays instead unless it's over 0.2 eV uphill in free energy, with that H adsorbed or gone as H₂ at 0.1 Pa, and always where we lack the H's energy. The layer is then taken to be complete, unless heat removes one of its molecules, or takes one over the top of a scission on a metal (other than a β hydrogen's), within a second, which may only thin it, and the precursor then has no rate. Nor has it where a form that wouldn't last crosses such a top, or loses one of two fragments other than H, sooner than it returns to the gas. Otherwise, where no form stays the surface is taken to be clean, though a few molecules may still break there, and where only another form does, whose layer wasn't calculated, the precursor has no rate. A layer is full by our own cut-off on what a further molecule gains, and a missing molecule's site is as it was before the inhibitor came. Further bonds, cross-links and reactions of a molecule's leftover ligands are left out, and only a few sorts of loss were searched. A form that has given off a by-product is assumed not to return, though on a hydroxylated oxide it might, by taking a neighbouring OH's proton.", "the_inhibitor's_fate": {"W(110)": {"note": "These leave out its decomposition, which has no calculated rate.", "r²SCAN+rVV10": ["stays unless it decomposes", "stays unless it decomposes", "stays unless it decomposes"], "rev-vdW-DF2": ["stays unless it decomposes", "stays unless it decomposes", "stays unless it decomposes"], "optB88-vdW": ["stays unless it decomposes", "stays unless it decomposes", "stays unless it decomposes"]}, "Si₃N₄": {"r²SCAN+rVV10": ["reacts too slowly to stay", "reacts too slowly to stay", "reacts too slowly to stay"], "rev-vdW-DF2": ["reacts too slowly to stay", "reacts too slowly to stay", "reacts too slowly to stay"], "optB88-vdW": ["reacts too slowly to stay", "reacts too slowly to stay", "reacts too slowly to stay"], "HSE06-D3(BJ)": ["reacts too slowly to stay", "reacts too slowly to stay", "reacts too slowly to stay"], "ωB97M-V": ["reacts too slowly to stay", "reacts too slowly to stay", "reacts too slowly to stay"]}}, "log10_of_the_precursor's_uptake_on_W(110)_over_that_on_Si₃N₄": {"without the inhibitor": {"r²SCAN+rVV10": [0.0, 0.0, 0.1], "rev-vdW-DF2": [0.0, 0.1, 0.3], "optB88-vdW": [0.0, 0.0, 0.0], "spread": [0.0, 0.1, 0.3]}}, "at_400_C": {"the inhibitor": "By r²SCAN+rVV10, on W(110) the inhibitor stays unless it decomposes, and on Si₃N₄ it reacts too slowly to stay. On W(110) no rate is given for the layer's loss by heat. The film's own surface is like W(110), so in this model further doses of the inhibitor would fare on the film as they do there.", "without the inhibitor": "By r²SCAN+rVV10, on W(110) the precursor binds by 5.3 eV and stays, and is assumed to be taken up at every collision, which is an upper limit, as any barrier on its way in is left out. On W(110) its bound state already has a bond far longer than in the gas, and so is partly reacted. On Si₃N₄ the precursor is taken up by reacting (N–H* + WOCl₄ → N–WOCl₃* + HCl), at about 10^4 s⁻¹. Its calculated uptake is within tenfold on the two by all 3 methods. It's over 1 s⁻¹ on both by all 3 methods."}}, "run_times": {"about": "Measured hours of all the calculations that this pair draws on, most of which other records share. A card is a GPU.", "programs": ["dft", "dft", "PET-MAD-S 1.6.0", "simple-dftd3 1.7"], "r²SCAN+rVV10": {"core_hours": 1298.99}, "rev-vdW-DF2": {"core_hours": 108.54}, "optB88-vdW": {"core_hours": 172.34}, "HSE06-D3(BJ)": {"core_hours": 21.48, "card_hours": 0.05}, "ωB97M-V": {"core_hours": 19.76, "card_hours": 0.09}, "searches, and other runs": {"core_hours": 373.44, "card_hours": 0.23}}}